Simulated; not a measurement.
{"molecule": "IrH(CO)", "what": "The cross section and rate for the ionisation of carbonylhydridoiridium by electrons, with its polarisability, in the gas", "formula": "CHIrO", "ligands": {"CO": "carbonyl"}, "about": "Each species is calculated as one molecule in vacuum, in its lowest form found. Molecules are chosen to fill series, and some have never been made.", "series": ["The ions of MH(CO), in the gas", "The ions of Ir(CO)X, in the gas", "The ions of IrHL (L neutral), in the gas", "The ions of IrH(CO)ₙ, in the gas"], "method": {"structure": "The lowest form found of the neutral, a singlet, from starts that the learned potential OrbMol-v2 proposed. It was relaxed in ωB97X-D3(BJ), in PySCF.", "cross_section": "The binary-encounter-Bethe (BEB) model of Kim and Rudd (Phys. Rev. A 50, 3954), a formula with no fitted constant, on the binding and kinetic energies of Hartree–Fock orbitals from PySCF 2.15.1. Those are in def2-TZVP. The level with the largest share (99%) of the orbital that ωB97X-D3(BJ)'s ion lacks is moved to ωB97M-V's vertical ionisation energy, as is any that lies above that, and the others keep Hartree–Fock's energies, which are often too deep. The rates depend strongly on those levels, so they're rougher than the peak. It's the total over all the ions that a collision gives, but leaves out excitation followed by autoionisation. Orbitals of like energies are listed together. Atoms beyond Ne have that basis uncontracted, and SBKJC core potentials, after Huo and Kim (Chem. Phys. Lett. 319, 576). Ionisation from those cores is left out.", "on_G₀W₀'s_levels": "The same sum, on ωB97X-D3(BJ)'s orbitals in that basis, with their binding energies from PySCF's G₀W₀ (density-fitted, by analytic continuation), and with no level moved. Each estimates a band of the photoelectron spectrum, without spin–orbit coupling, though beyond about 20 eV a real band often breaks up into satellites. Levels that DFT puts deeper than 40 eV only keep DFT's energies, and are marked so. A level's make-up is Löwdin's, in the free atoms' orbitals.", "dipole_and_polarisability": "ωB97M-V without its VV10 term, in PySCF, with all electrons in x2c-TZVPPall and diffuse functions. The polarisability is the electronic part alone, from the dipole in small static fields."}, "checks_against_measurements": ["On 1 measured peak cross section of a transition metal's compound, BEB on Hartree–Fock's levels is off by 0.30 Å² (2.0%), but that is too few to judge. BEB on G₀W₀'s levels is off by 9.7%.", "The rates, and the cross sections away from the peak, aren't checked.", "On 23 measured first photoelectron bands of transition metals' compounds (mostly closed shells), G₀W₀ is off by a mean of 0.25 eV (2.6%) and at most 0.7 eV, which passes the limit of 5% that was set beforehand. Their deeper levels aren't checked.", "On 16 measured polarisabilities (of hydrides, halides, three metallocenes and OsO4), ωB97M-V is off by a mean of 0.31 Å³ (3.6%), which passes the limit of 6% that was set beforehand, as do its trends. It had no case like this one, so this counts as unchecked."], "vertical_ionisation_energy_eV": {"ωB97M-V": 8.19, "PBE0-D3(BJ)": 8.31, "r²SCAN-D4": 8.38, "B2GP-PLYP-D3(BJ)": 8.5, "CCSD(T)": 8.46}, "Hartree–Fock_orbitals_[binding_eV,kinetic_eV,electrons]": [[8.8, 45.0, 2, "moved to the ionisation energy"], [10.1, 56.2, 2], [10.3, 55.4, 2], [11.3, 56.3, 2], [13.3, 30.4, 2], [17.0, 51.0, 4], [18.2, 57.1, 2], [21.6, 65.1, 2], [40.2, 76.9, 2], [65.6, 59.6, 6], [112.9, 45.5, 2], [309.5, 436.1, 2], [561.2, 794.4, 2]], "BEB_cross_section_Å²": {"10 eV": 0.311, "12 eV": 1.01, "15 eV": 2.27, "20 eV": 4.25, "30 eV": 7.08, "50 eV": 9.29, "70 eV": 9.78, "100 eV": 9.6, "200 eV": 7.82, "500 eV": 4.72, "1000 eV": 2.89}, "its_peak": {"eV": 76, "Å²": 9.8}, "BEB_rate_coefficient_for_Maxwellian_electrons_m³_per_s": {"kT = 2 eV": {"value": 5e-16, "with_the_methods'_highest_and_lowest_ionisation_energies": [4.4e-16, 5e-16]}, "kT = 3 eV": {"value": 3.2e-15, "with_the_methods'_highest_and_lowest_ionisation_energies": [3e-15, 3.2e-15]}, "kT = 5 eV": {"value": 1.7e-14, "with_the_methods'_highest_and_lowest_ionisation_energies": [1.6e-14, 1.7e-14]}, "kT = 10 eV": {"value": 7.6e-14, "with_the_methods'_highest_and_lowest_ionisation_energies": [7.4e-14, 7.6e-14]}}, "on_G₀W₀'s_levels": {"G₀W₀_levels_[binding_eV,kinetic_eV,electrons,make-up]": [[8.0, 44.9, 2, "73% Ir 5d, 24% Ir 6s"], [8.6, 55.3, 2, "99% Ir 5d"], [9.5, 56.4, 2, "79% Ir 5d"], [10.2, 56.7, 2, "81% Ir 5d"], [12.9, 31.6, 2, "48% H 1s, 38% Ir 5d"], [15.4, 50.8, 4, "58% O 2p, 32% C 2p"], [16.2, 61.3, 2, "44% O 2p"], [19.0, 62.5, 2, "31% C 2s, 28% O 2p"], [34.1, 78.1, 2, "57% O 2s"], [58.4, 60.4, 4, "100% Ir 5p", "DFT's"], [59.5, 59.8, 2, "98% Ir 5p", "DFT's"], [101.9, 46.6, 2, "97% Ir 5s", "DFT's"], [282.8, 435.4, 2, "99% C 1s", "DFT's"], [524.5, 793.7, 2, "100% O 1s", "DFT's"]], "BEB_cross_section_Å²": {"8 eV": 0.00507, "10 eV": 0.615, "12 eV": 1.61, "15 eV": 3.07, "20 eV": 5.44, "30 eV": 8.54, "50 eV": 10.8, "70 eV": 11.3, "100 eV": 11.0, "200 eV": 8.85, "500 eV": 5.29, "1000 eV": 3.23}, "its_peak": {"eV": 72, "Å²": 11.3}, "BEB_rate_coefficient_for_Maxwellian_electrons_m³_per_s": {"kT = 2 eV": 7.8e-16, "kT = 3 eV": 4.6e-15, "kT = 5 eV": 2.2e-14, "kT = 10 eV": 9.4e-14}, "agreement": "Its first level, at 7.97 eV, is 4% below ωB97M-V's vertical ionisation energy without its spin–orbit shift. Its peak is 15% above that on Hartree–Fock's levels, and its rate at kT = 3 eV is 43% above theirs."}, "in_ωB97M-V": {"dipole_moment_D": 3.16, "mean_polarisability_Å³": 8.45}, "atoms_in_ωB97X-D3(BJ)_Å": "Ir 0.000 0.000 0.000; H -0.710 1.103 0.799; C 0.352 -0.760 1.553; O 0.570 -1.239 2.576", "run_times": ["ωB97X-D3(BJ) relaxations of a neutral species, with its vibrations, and its single points in four functionals and with spin–orbit coupling, and its ions at that structure, its Hartree–Fock orbitals and its dipole in small fields, in PySCF (4 atoms): 399 s on 4 vCPUs (AMD EPYC).", "ωB97X-D3(BJ) single points of a neutral and its cation, with the neutral's Hartree–Fock orbitals and G0W0 levels, in PySCF (4 atoms): 14 s on 4 vCPUs (AMD EPYC)."]}